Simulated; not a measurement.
{"property": "core-level binding energies and their shifts (XPS)", "surface": "bare α-Al₂O₃(0001)", "species": "C2H2 (acetylene), adsorbed whole. 1 of its C is bonded to 1 Al of the surface; 1 of its C is bonded to 1 O of the surface.", "structure_from": "r²SCAN+rVV10 in our DFT code relaxed it, after a search with a learned potential. It's the lowest structure found in which the adsorbate stays whole, and its reactions, which may lead lower, weren't searched for. In that functional it lies at -1.08 eV from the clean slab and the free adsorbate.", "series": ["Core levels after adsorption of the C2 hydrocarbons on bare α-Al₂O₃(0001), changing the order of the C–C bond", "Core levels after adsorption of C2H2 on bare oxides, changing the oxide", "Core levels after adsorption of C2H2 on α-Al₂O₃(0001), changing how the surface is ended"], "slab": "The slab was cut from the bulk crystal, with 4 Al–O₃–Al layers, of which the lowest is held. Its back is bare and relaxed. Here its cell has 56 Al, 84 O, 2 C and 2 H in all, on 1.37 nm², which makes 0.73 of the added species per nm².", "definition": "A binding energy is the energy that takes one electron out of that atom's core shell, with the other electrons relaxed and the nuclei held, as in the main line of an X-ray photoelectron spectrum (XPS). It counts from the clean face's vacuum level, with the substrate's own lines held where they are on the clean face, as spectra are aligned in practice. A measured spectrum counts from the sample's Fermi level, and so lies several eV lower, so it's the distances between the lines here, the substrate's included, that compare with one. A shift is this line less the other, so that a positive one is a higher binding energy. Its initial-state part is the change in the depth of the shell's Kohn–Sham level without a hole, and its final-state part is the rest, which is negative where the hole is better screened. Satellites, multiplets and vibrations are left out.", "method": "Plane-wave PAW DFT in VASP 6.6.1, in r²SCAN, HSE06 and PBEsol, all on that one structure, with a cutoff of 450 eV, real-space projectors, Gaussian smearing of 0.05 eV, the Γ point, and the Coulomb kernel cut off across the vacuum. The PAW files are Al_GW, O, C and H. Each energy is the difference of two self-consistent total energies, with and without the hole (ΔSCF). The hole is spherical and has no spin, and the rest of the core is frozen. The runs have no spin. The electron leaves the slab. Our own classical correction turns the thin slab, with a hole in every cell, into a thick solid with one hole. It treats the hole as a charge in a layered dielectric (after Komsa and Pasquarello, Phys. Rev. Lett. 110, 095505, 2013), whose permittivity is the slab's own answer to a field in r²SCAN. With a hole the bands' fillings are held, with few or no empty bands, so VASP's warnings of too few bands and of their order are expected. The energy is minimised until a step gains under 3 meV, or for at most 16 steps (twice, if those still gain over 30), in PBEsol from the ground state's orbitals, and then in each other functional from the last one's. That aims at the state which grows out of the ground state, though where the hole pulls an empty level down, electrons can drift into it. Charges are Bader's, from critic2, and count the hole's own. They're only a rough guide to a shift, since a hole makes its atom's basin swell, and the border between two atoms of one element moves easily. So a species' gain of Bader electrons overstates what the hole draws from the slab, most of all where its atom is bonded to the surface. A bond here is a distance within about 0.4 Å of the sum of two covalent radii.", "scale": "The calculation gives only differences, so each functional is made to match one measured line of each element, which no shift depends on: C 1s at 290.84 eV in CH4 gas (as given by Wang and Chong, 2025); O 1s at 539.9 eV in H2O gas (as given by Ozaki et al., 2016); Al 2p3/2 at 72.7 eV from the Fermi level in aluminium (as given by Preobrajenski et al., 2021), with HSE06 made to match r²SCAN on AlCl3 gas instead. ", "known_errors": "Our lab check was on OH, water and small molecules on oxides, half of them on TiO₂. r²SCAN missed 14 measured shifts between two lines of one element in one sample by 0.30 eV on average, or 11% of their mean size (HSE06 by 0.31 eV and PBEsol by 0.29 eV), and by 1.1 at most, and had the right sign in 14 of the 14 of 0.2 eV or more. It missed 4 distances between lines of unlike elements by 0.34 eV on average, or 0.16% (HSE06 by 0.26 eV and PBEsol by 0.53 eV), and by 0.5 at most. That met our own marks. The scale of Al is set in a metallic crystal, and carries over to other materials less well. On such scales r²SCAN's binding energies of gases were off from measurements by -0.1 to +0.1 eV for Sn, -1.2 to -0.3 eV for Ti, -1.1 to -0.3 eV for Cr, +0.3 to +0.4 eV for Fe and +0.2 to +0.9 eV for Co (at most 0.3%), and no other element was tested. A distance between such a line and another element's has that error too, and shifts between like compounds should be surer. On the molecules by which we chose the PAW files, r²SCAN's shifts differed on average from those of all-electron PySCF, whose whole core relaxes, by 0.05 eV for C (1%; 10 molecules; 0.03 eV in the final-state part alone), 0.03 eV for O (2%; 8 molecules; 0.05 eV in the final-state part alone) and 0.15 eV for Al (6%; 6 molecules; 0.09 eV in the final-state part alone). In tests on a few insulators and semiconductors, a line moved by 0.03 eV on average and 0.16 at most with the holes twice as far apart, at the same coverage (21 holes, in PBEsol); by 0.03 eV on average and 0.10 at most with a thicker slab (9 holes, in PBEsol); by 0.01 eV on average and 0.08 at most with a finer k-mesh (15 holes, in PBEsol); by 0.03 eV on average and 0.13 at most with a cutoff of 600 eV and exact projectors (9 holes, in r²SCAN). Between our thin slabs of one compound, the distance of the substrate's own lines from each other varies by up to about 0.4 eV (0.7 in SrTiO₃). No shift of a surface species from a free molecule was checked against measurements, and such a one also has the error of the face's vacuum level. The lines are for this coverage, and include the field of the species in the other cells. In three PBEsol tests outside metals, a quarter of the coverage moved a line by 0.14 to 0.37 eV, or 14 to 27% of the species' change to the vacuum level. A line also depends on its structure: bonds 0.02 Å shorter moved one molecule's Hf 4f by 0.22 eV.", "substrate": {"about": "Its own lines are of a hole on one atom near the clean slab's middle, which is only 3 Å under its outermost atoms, moved by their initial-state shifts to the mean of that element's atoms there.", "binding_energy_eV": {"Al 2p3/2": {"r²SCAN": 78.69, "HSE06": 78.57, "PBEsol": 78.47}, "O 1s": {"r²SCAN": 535.34, "HSE06": 535.24, "PBEsol": 535.46}}, "electronic_permittivity_in_the_slab's_middle_in_r²SCAN": 3.2, "change_of_the_vacuum_level_from_the_clean_face's_in_r²SCAN_eV": 0.26}, "lines": [{"line": "C 1s", "atom": "C1", "which_is": "C in C2H2, bonded to H and C, and to O of the surface", "atoms_like_it_with_itself": 1, "bond_lengths_ang": {"H": [1.08], "C": [1.32], "surface O": [1.46]}, "height_over_the_clean_face's_outermost_heavy_atom_ang": 1.4, "binding_energy_eV": {"r²SCAN": 290.61, "HSE06": 290.65, "PBEsol": 290.67}, "shifts": [{"from": "free C2H2's C bonded to H and C", "eV": {"r²SCAN": -0.75, "HSE06": -0.75, "PBEsol": -0.79}, "initial-state_part_in_r²SCAN_eV": 1.02, "final-state_part_in_r²SCAN_eV": -1.77}], "in_r²SCAN": {"bader_charge_without_and_with_the_hole_e": [0.0, -0.71], "species'_gain_of_bader_electrons_with_the_hole": 0.6, "correction_for_the_hole's_images_already_included_eV": 2.38}}, {"line": "C 1s", "atom": "C2", "which_is": "C in C2H2, bonded to H and C, and to Al of the surface", "atoms_like_it_with_itself": 1, "bond_lengths_ang": {"H": [1.08], "C": [1.32], "surface Al": [1.92]}, "height_over_the_clean_face's_outermost_heavy_atom_ang": 2.2, "binding_energy_eV": {"r²SCAN": 287.94, "HSE06": 288.0, "PBEsol": 288.13}, "shifts": [{"from": "free C2H2's C bonded to H and C", "eV": {"r²SCAN": -3.41, "HSE06": -3.4, "PBEsol": -3.33}, "initial-state_part_in_r²SCAN_eV": -1.46, "final-state_part_in_r²SCAN_eV": -1.95}], "in_r²SCAN": {"bader_charge_without_and_with_the_hole_e": [-0.37, -1.45], "species'_gain_of_bader_electrons_with_the_hole": 0.3, "correction_for_the_hole's_images_already_included_eV": 2.4}}, {"line": "O 1s", "atom": "O3", "which_is": "surface O bonded to 3 Al, and to C of the species", "atoms_like_it_with_itself": 1, "bond_lengths_ang": {"Al": [1.88, 1.93, 2.07], "species C": [1.46]}, "height_over_the_clean_face's_outermost_heavy_atom_ang": 0.0, "binding_energy_eV": {"r²SCAN": 537.06, "HSE06": 537.0, "PBEsol": 537.19}, "shifts": [{"from": "the substrate's own line", "eV": {"r²SCAN": 1.72, "HSE06": 1.76, "PBEsol": 1.72}, "initial-state_part_in_r²SCAN_eV": 1.49, "final-state_part_in_r²SCAN_eV": 0.23}], "in_r²SCAN": {"bader_charge_without_and_with_the_hole_e": [-1.44, -0.85], "correction_for_the_hole's_images_already_included_eV": 2.24}}, {"line": "Al 2p3/2", "atom": "Al4", "which_is": "surface Al bonded to 3 O, and to C of the species", "atoms_like_it_with_itself": 1, "bond_lengths_ang": {"O": [1.72, 1.72, 1.93], "species C": [1.92]}, "height_over_the_clean_face's_outermost_heavy_atom_ang": 0.5, "binding_energy_eV": {"r²SCAN": 78.14, "HSE06": 78.07, "PBEsol": 78.05}, "shifts": [{"from": "the substrate's own line", "eV": {"r²SCAN": -0.55, "HSE06": -0.51, "PBEsol": -0.42}, "initial-state_part_in_r²SCAN_eV": -0.87, "final-state_part_in_r²SCAN_eV": 0.32}], "in_r²SCAN": {"bader_charge_without_and_with_the_hole_e": [2.43, 2.79], "correction_for_the_hole's_images_already_included_eV": 2.25}}], "agreement_of_the_functionals": {"shifts_whose_sign_they_agree_on": 4, "shifts_whose_sign_they_disagree_on": 0, "their_mean_span": "0.07 eV, or 5% of the shifts' mean size"}, "clean_face's_top_atoms'_binding_energies_in_r²SCAN_eV": ["Al bonded to 3 O, 0.0 Å deep: 79.04", "O bonded to 3 Al, 0.1 Å deep: 535.48", "Al bonded to 6 O, 1.0 Å deep: 78.19", "Al bonded to 6 O, 1.3 Å deep: 78.65"], "structure": {"about": "In Å, with z along the outward normal. The atoms with lines are numbered, and the rest of the species and the slab's nearest atoms follow.", "cell_ang": [[12.576, 0.0, 0.0], [-6.288, 10.891, 0.0], [0.0, 0.0, 21.0]], "atoms": ["C1 0.00 0.00 0.00", "C2 -1.02 0.40 0.74", "O3 -0.23 0.16 -1.43", "Al4 -1.97 0.80 -0.88", "H -0.97 0.33 1.82", "H 0.97 -0.43 0.23", "O -2.07 2.36 -1.59", "O -3.06 -0.30 -1.60", "Al 0.91 1.27 -2.43", "Al 0.01 -1.41 -2.75", "O 1.41 -1.89 -1.61", "O -1.15 -2.28 -1.57", "O 2.42 0.82 -1.58", "O 1.21 -0.23 -3.66", "O 0.51 2.77 -1.55", "O -0.47 1.69 -3.68", "Al 2.74 -0.84 -1.86", "O -1.54 -0.91 -3.71", "O -4.70 1.69 -1.56", "Al -3.57 2.79 -2.44", "Al -2.67 -1.83 -2.42", "Al -4.45 0.21 -2.71", "O -3.32 1.36 -3.74", "Al -0.90 3.29 -2.68", "Al -1.79 0.72 -4.56"]}, "run_times": ["the ground state of a slab in VASP, in PBEsol and then r²SCAN and then HSE06, with its answer to a field (144 atoms): 1,436 s on 16 vCPUs (AMD EPYC).", "a core hole of a slab in VASP, in PBEsol and then r²SCAN and then HSE06, 4 runs (144 atoms): 922 to 1,078 s each on 16 vCPUs (AMD EPYC, Intel Xeon)."]}